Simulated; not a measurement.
{"formula": "C18H18AuN6NaO2S6", "space_group": "P-1", "property": "effective masses", "method": {"name": "r²SCAN+rVV10 without spin–orbit coupling or phonons, as the bare bands' conductivity masses, averaged over each edge's carriers at 300 K", "program": "The DFT code and BoltzTraP2 26.3.1"}, "notes": ["A carrier's mass is the harmonic mean over directions.", "The distance to the next band is the least at one k-point, among the states within 0.1 eV of the edge.", "Spin–orbit coupling on its heavy atoms can change the masses markedly.", "Values are capped at 50 mₑ. A heavier mass is only rough, and the interpolation's noise can make it far too light.", "The remaining notes are on the crystal's structure and ground state.", "In our tests on compounds of Rh, Ir, Pd, Pt or Au with oxygen or a halogen, the gap in r²SCAN+rVV10 was typically 30 to 50% narrower than HSE06's, which may itself be too wide."], "caution": "Some of these results are doubtful; see the notes after them.", "structure": {"cell": {"a": 8.453, "b": 8.46, "c": 9.099, "alpha": 104, "beta": 95.68, "gamma": 101.73}, "sites": [["Na", "1a", 0, 0, 0], ["Au", "1b", 0, 0, 0.5], ["C", "2i", 0.0437, 0.5334, 0.7912], ["C", "2i", 0.0563, 0.3714, 0.7274], ["C", "2i", 0.1465, 0.6268, 0.9288], ["C", "2i", 0.1667, 0.2974, 0.8034], ["C", "2i", 0.2615, 0.5539, 0.0012], ["C", "2i", 0.2701, 0.3882, 0.9371], ["C", "2i", 0.2811, 0.2238, 0.3067], ["C", "2i", 0.4382, 0.7553, 0.7415], ["C", "2i", 0.4998, 0.2987, 0.5229], ["O", "2i", 0.2195, 0.1737, 0.17], ["N", "2i", 0.1565, 0.7876, 0.004], ["N", "2i", 0.3547, 0.6601, 0.1293], ["N", "2i", 0.4405, 0.2558, 0.36], ["H", "2i", 0.04, 0.4103, 0.2651], ["H", "2i", 0.2061, 0.2461, 0.3985], ["H", "2i", 0.3541, 0.3327, 0.9932], ["H", "2i", 0.3523, 0.6333, 0.7174], ["H", "2i", 0.3695, 0.8472, 0.7232], ["H", "2i", 0.3999, 0.3132, 0.5881], ["H", "2i", 0.4045, 0.5854, 0.4424], ["H", "2i", 0.447, 0.8001, 0.4497], ["H", "2i", 0.4992, 0.793, 0.8598], ["S", "2i", 0.0629, 0.7387, 0.4507], ["S", "2i", 0.1724, 0.0866, 0.7334], ["S", "2i", 0.2994, 0.8344, 0.151]], "relaxed_in": "r²SCAN+rVV10", "starting_structure": "a measured one from the Crystallography Open Database"}, "values": {"electron_mass_mₑ": 10, "electron_masses_by_direction_mₑ": {"along b": 3.7, "at 19° from the normal to the ab plane": "over 50", "at 22° from a": "over 50"}, "electron_mass_within_layers_mₑ": 7.1, "electron_density_of_states_mass_mₑ": 11, "effective_density_of_conduction_states_at_300_K_per_cm3": 8.8e+20, "conduction_bottom_at": "Γ", "distance_to_the_next_conduction_band_eV": 0.04, "hole_mass_mₑ": 1.6, "hole_masses_by_direction_mₑ": {"at 2° from [011]": 0.55, "at 11° from [11−1]": 19, "at 25° from [101]": 21}, "hole_mass_within_layers_mₑ": 1.1, "hole_density_of_states_mass_mₑ": 4.8, "effective_density_of_valence_states_at_300_K_per_cm3": 2.6e+20, "valence_top_at": "Γ", "distance_to_the_next_valence_band_eV": 0.38}, "ground_state": {"method": "r²SCAN+rVV10", "program": "dft", "energy_above_hull_meV_per_atom": 202, "magnetic_order": "none"}, "notes_on_the_results": {"notes": ["Electrons, whose edge lies at Γ: 3.73 mₑ along b, 58 at 19° from the normal to the ab plane and 240 at 22° from a, with a harmonic mean of 10.3. Within the layers the mass runs from 3.73 mₑ along b to 69 at 9° from the normal to the ab plane, with a harmonic mean of 7.07, or 6.94 with the heavier counted as 50. Their density-of-states mass, with all bands and valleys, is 10.7 mₑ. At the edge's own wavevector, the next band lies 0.24 eV higher. Among the states within 0.1 eV of the edge, that vertical distance falls to about 0.04 eV."], "on_the_method": {"known_error": "We have no test on bands as narrow as its electrons', whose masses depend strongly on the functional, and whose real carriers often hop as small polarons, while in our tests the holes' masses of nine semiconductors were 13% off HSE06's."}}, "run_times": {"this_property": ["r²SCAN+rVV10 single point with band energies, 6 runs (52 atoms, 18 k-points): from 10 s (bands at 1 k-point) to 63 s (bands at 320 k-points) on 16 vCPUs (AMD EPYC), summing to 4.0 min.", "BoltzTraP2, band interpolation and Boltzmann transport (52 atoms, 5 bands, 584 irreducible k-points): 4 s on 4 vCPUs (Intel Xeon).", "Together these used 64 vCPU-minutes."]}}